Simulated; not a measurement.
{"formula": "RbUO2(NO3)3", "space_group": "R-3c", "property": "lattice thermal conductivity", "of": {"temperature_K": 600}, "method": {"name": "the phonons' Boltzmann equation with three-phonon, four-phonon and isotope scattering, and wave-like tunnelling between branches, on forces from r²SCAN", "program": "The DFT code, phono3py 4.13 and FourPhonon 1.3, with our own scripts for the force constants", "known_error": "In our tests near 300 K, some in PBEsol, crystals that were too anharmonic for this method or had imaginary modes came out at 0.3 to 4 times the measured value."}, "notes": ["An element's sites are numbered in the order in which the structure lists them.", "Wavevectors q are in the reciprocal axes of the conventional cell.", "The vibrations are calculated without spin–orbit coupling, which can shift them with such heavy atoms.", "The remaining notes are on the crystal's structure and ground state.", "Where empty 5f levels set the gap, that in r²SCAN can be far narrower than a hybrid functional's, and we haven't tested it against measurement.", "With spin–orbit coupling a gap in r²SCAN is usually too narrow, so it needn't be nearer the real one than the gap without."], "caution": "Some of these results are doubtful; see the notes after them.", "values": {"conductivity_W_per_m_K": null}, "structure": {"cell": {"a": 9.425, "c": 18.851}, "sites": [["Rb", "6b", 0, 0, 0], ["U", "6a", 0, 0, 0.25], ["N", "18e", 0.3096, 0, 0.25], ["O", "12c", 0, 0, 0.1563], ["O", "18e", 0.4381, 0, 0.25], ["O", "36f", 0.0302, 0.4951, 0.911]], "relaxed_in": "r²SCAN", "starting_structure": "a measured one from the Crystallography Open Database"}, "ground_state": {"method": "r²SCAN", "program": "dft", "energy_above_hull_meV_per_atom": 0, "magnetic_order": "none"}, "notes_on_the_results": {"notes": ["The conductivity isn't settled, since at 600 K the calculated widths of its phonons are on average 54.0% of their frequencies, counting none as over 100%, and we trust this perturbation theory only up to 8%. Without four-phonon scattering, whose calculated rates are unsure once they are so high, the mean width would be 11.3%. The fitted force constants give no imaginary phonon.", "The solution itself came to 1.48 W/(m K), as a mean over directions. That and the figures below may be far off, and count as no values. In our tests, crystals that were too anharmonic mostly came out at 0.4 to 0.9 times their measured conductivities, but CuI at 4 times. The force constants were fitted to the forces in 46 randomly displaced supercells, with Born charges found by perturbation theory with r²SCAN.", "By direction, the solution came to 2.00 W/(m K) in the plane of a and b, and 0.44 along c.", "The heat capacity is 2.30 MJ/(m³ K). In displacements as large as classical thermal motion's, the cubic forces are 21% of the harmonic ones. The strongest bonds set that figure, which says little of a loosely held atom. Over all the modes, most of which carry little heat, the phonons' widths are on average 54.0% of their frequencies, and would be 11.3% without four-phonon scattering. Four-phonon collisions make 62% of the scattering of those that carry the heat.", "Half of the heat is carried by phonons below 22 cm⁻¹, and nine tenths below 267, in a spectrum that reaches 1577 and whose widest gap runs from 275 to 712. Half is carried by free paths of over 0.66 nm, in modes that hold 0.72% of the heat capacity. Half is carried by phonons that are faster than 1.1 km/s, and half by those that live longer than 0.62 ps. These medians follow whichever modes still carry the heat, so more scattering can raise them. Those figures are of the mean over directions. In the worst one, half of the heat is carried by modes that hold 0.33% of the heat capacity, and the carriers' velocities have a median component that way of 1.1 km/s, and their lifetimes a median of 0.80 ps. In the best, those are 0.61%, 0.61 km/s and 0.46 ps.", "By frequency, in steps of 100 cm⁻¹ from zero, the shares of the heat are 84, 2, 6, 0, 0, 0, 0, 0, 1 and 6%, with 1% above 1000. By branch, counted from the lowest at each wavevector, the first 6 carry 20, 14, 31, 2, 2 and 4%, and the other 90 together 25%.", "These are the 8 modes with the largest shares of the heat on this mesh of 225 wavevectors, each with its number of equivalent wavevectors, its frequency, speed and lifetime, and their joint share: branch 3 at q = (0, 0, 1/3), ×2, 17 cm⁻¹, 2.8 km/s, 2.6 ps, 7.7%; branch 3 at q = (0, 1/5, 1/3), ×6, 22 cm⁻¹, 2.3 km/s, 1.0 ps, 6.8%; branch 3 at q = (1/5, 0, 0), ×6, 16 cm⁻¹, 1.7 km/s, 1.2 ps, 5.4%; branch 3 at q = (1/5, 0, 1/3), ×6, 22 cm⁻¹, 2.2 km/s, 0.84 ps, 5.2%; branch 1 at q = (1/5, 0, 1/3), ×6, 10 cm⁻¹, 1.1 km/s, 1.6 ps, 2.4%; branch 6 at q = (1/5, 1/5, 2/3), ×12, 39 cm⁻¹, 1.5 km/s, 0.55 ps, 2.3%; branch 1 at q = (1/5, 0, 0), ×6, 6 cm⁻¹, 0.76 km/s, 2.3 ps, 2.1%; branch 3 at q = (0, 0, 2/3), ×2, 32 cm⁻¹, 2.3 km/s, 1.1 ps, 2.0%. The modes nearest Γ also stand for the longer waves that the mesh misses, so their shares, and those of the lowest frequencies, depend on the mesh. The four-phonon rates are sampled at random, so the lifetime and share of a mode that is scattered mostly that way can be far off.", "It would be 5% higher without four-phonon scattering, the same with one isotope of each element, and the same by relaxation times. Tunnelling between modes gives 98% of it, or 1.5 W/(m K), which is left out of the shares of the heat above. In grains of 100 nm, whose walls scatter every phonon, it is 1.48 W/(m K), or 100% as much. That includes 1.5 W/(m K) of tunnelling, which was calculated again with the walls' scattering added to the modes' widths. Of the heat in those grains, tunnelling aside, half is carried below 22 cm⁻¹ and nine tenths below 267, and the lowest three branches carry 66%. With tunnelling, the conductivity within such a grain is 2.00 W/(m K) along a, 2.00 along b and 0.44 along c. Tunnelling isn't calculated again for the mean values without four-phonon scattering and with one isotope of each element, but is held at 1.5 W/(m K).", "By the fitted force constants, the lowest optical mode at Γ is 33 cm⁻¹, moving the atoms mostly perpendicular to c, with 54% of its kinetic energy on U and 38% on O (19% on O3 and 12% on O2); and the lowest mode of the waves that double the cell, at q = (0, 1/2, 1), is 18 cm⁻¹, moving the atoms mostly perpendicular to c, with 38% of its kinetic energy on U, 37% on O (20% on O3 and 11% on O2) and 16% on Rb. Under 40 cm⁻¹ the fit can be off by tens of cm⁻¹, and can hide a weak instability. A mode can be low because its atoms are heavy, so these shares needn't show which atom is held most loosely.", "At 600 K its phonons are strongly damped. Heat then also shifts their frequencies, which is left out, and can change the value by a third or more. The widths and the four-phonon share may be too high, and the conductivity too low, since the crystal has stiff bonds, with phonons up to 1577 cm⁻¹, and where such bonds swing, as in a molecular ion, this method can overstate four-phonon scattering.", "In its harmonic spectrum, by frozen waves, a mode at Γ or on the zone's boundary is too soft, beside the calculation's noise, to be sure of its frequency or that it's real."]}, "run_times": {"this_property": ["Drawing of randomly displaced supercells: 3 s on 4 vCPUs (AMD EPYC).", "r²SCAN single point, 50 runs: from 27 s (96 atoms, 2 k-points) to 3.1 min (160 atoms, 4 k-points) on 16 vCPUs, summing to 63 min.", "r²SCAN DFPT permittivity and Born charges with their ground state (32 atoms, 3×3×3 k-mesh): 87 s on 16 vCPUs (AMD EPYC).", "phono3py and FourPhonon, phonon Boltzmann transport with three-phonon scattering and randomly sampled four-phonon processes, after a fit of force constants to given forces (32 atoms, 225 three-phonon q-points): 6.2 min on 16 vCPUs (AMD EPYC).", "Together these used 19 vCPU-hours."]}}